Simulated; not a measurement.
{"formula": "TbPdIn", "space_group": "P-62m", "property": "electric field gradients and quadrupole couplings", "method": {"name": "r²SCAN", "program": "our DFT code", "known_error": "In our tests on 74 crystals, 83 quadrupole couplings of various elements lay typically 10% from the measured ones, and within 25% four times in five, though small ones can be far off."}, "notes": ["The gradients are for atoms at rest. Vzz is the tensor's principal value of largest size. A coupling is the size of eQVzz/h, for the isotope's tabulated quadrupole moment Q (Stone, IAEA, INDC(NDS)-0833, 2021). A site's number counts its element's sites in the structure's order.", "Spin–orbit coupling is left out, which can move the gradients at and beside In. In our tests it moved some heavy elements' by next to nothing, and Bi's in Bi₂Se₃ by over half.", "In our tests on five metals of lanthanides with 4f in the core, each relaxed in both codes, our DFT code's and VASP's gradients at atoms other than the lanthanide and Pt differed by up to a quarter, and small ones and their asymmetries by more.", "Any hyperfine field from the 4f moments of Tb is left out.", "The remaining notes are on the crystal's structure and ground state.", "Tb is calculated as trivalent, with its 4f electrons held in the core, so their moment and levels are left out. Its PAW file is pslibrary's, regenerated with an added f projector that was set by agreement with VASP."], "caution": "Some of these results are doubtful; see the notes after them.", "values": {"sites": {"Tb": {"Vzz_1e21_V_per_m2": null}, "Pd1": {"Vzz_1e21_V_per_m2": 4.37, "asymmetry": 0.0, "isotope": "105Pd", "quadrupole_coupling_size_MHz": 69.7, "highest_NQR_line_MHz": 20.9}, "Pd2": {"Vzz_1e21_V_per_m2": 16.1, "asymmetry": 0.0, "isotope": "105Pd", "quadrupole_coupling_size_MHz": 257, "highest_NQR_line_MHz": 77.1}, "In": {"Vzz_1e21_V_per_m2": -5.74, "asymmetry": 0.36, "Vzz_axis": "at right angles to c", "isotope": "115In", "quadrupole_coupling_size_MHz": 107, "highest_NQR_line_MHz": 17.7}}}, "structure": {"cell": {"a": 7.697, "c": 3.818}, "sites": [["Tb", "3f", 0.4085, 0, 0], ["Pd", "1a", 0, 0, 0], ["Pd", "2d", "1/3", "2/3", 0.5], ["In", "3g", 0.7412, 0, 0.5]], "relaxed_in": "r²SCAN", "starting_structure": "a calculated one from the Materials Project"}, "ground_state": {"method": "r²SCAN", "program": "our DFT code", "energy_above_hull_meV_per_atom": 0, "magnetic_order_without_4f_moments": "none"}, "notes_on_the_results": {"notes": ["In 10²¹ V/m², Vzz comes out as +4.18 (asymmetry 0.70) at Tb. That isn't given as a value, since the 4f electrons are frozen as a round shell, which leaves out their own gradient.", "At In, a coarser mesh of k-points changes the gradient by 6%.", "By Löwdin's projections, In's p orbital along the axis of Vzz holds 0.87 electrons, and the two across it 0.75 each on average. These counts move charge from anions to cations, so they compare only between sites with like neighbours, and to about 0.03 electron. In our tests an imbalance of under 0.2 electron followed the gradient poorly.", "The gradient at Pd1 and Pd2 is what is left of large parts that cancel. In our repeats of gradients over 0.3 × 10²¹ V/m² that passed our other checks, our DFT code's and VASP's sizes differed by over a quarter at 3 of 36 sites of Pd and 12 of 55 of Pt.", "At Pd1 and Pd2, a coarser mesh of k-points may change the gradient by up to a quarter, or by 0.04 × 10²¹ V/m² where it is small.", "The remaining notes are on the crystal's structure and ground state.", "Learned potentials relaxed some other structures of this formula and put them higher, and DFT didn't calculate them, so one may still be lower."]}, "run_times": {"this_property": ["Our DFT code, r²SCAN single point with electric field gradients (9 atoms, 2,541 k-points): 19 s on 16 vCPUs (AMD EPYC).", "Our DFT code, r²SCAN single point with electric field gradients (9 atoms, 1,377 k-points): 53 s on 4 vCPUs (AMD EPYC).", "Our DFT code, r²SCAN single point (9 atoms, 637 k-points): 42 s on 4 vCPUs (AMD EPYC).", "Together these used 11 vCPU-minutes."]}}